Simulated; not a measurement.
{"formula": "ZrMo6S8", "space_group": "R-3", "property": "effective masses", "method": {"name": "r²SCAN without spin–orbit coupling or phonons, as the bare bands' conductivity masses, averaged over each edge's carriers at 300 K", "program": "The DFT code and BoltzTraP2 26.3.1"}, "notes": ["A carrier's mass is the harmonic mean over directions.", "The distance to the next band is the least at one k-point, among the states within 0.1 eV of the edge.", "Coordinates of k are in the reciprocal axes of the conventional cell."], "caution": "Some of these results are doubtful; see the notes after them.", "structure": {"cell": {"a": 9.054, "c": 11.074}, "sites": [["Zr", "3a", 0, 0, 0], ["Mo", "18f", 0.0203, 0.1779, 0.4002], ["S", "6c", 0, 0, 0.2313], ["S", "18f", 0.0089, 0.6199, 0.7482]], "relaxed_in": "r²SCAN", "starting_structure": "a calculated one from the Alexandria database"}, "values": {"electron_mass_mₑ": 1.2, "electron_masses_by_direction_mₑ": {"in the ab plane": 2.5, "along c": 0.61}, "electron_density_of_states_mass_mₑ": 2.8, "effective_density_of_conduction_states_at_300_K_per_cm3": 1.2e+20, "conduction_bottom_at": "zone-boundary point k = (0, 1, 0.5)", "distance_to_the_next_conduction_band_eV": 0.0, "hole_mass_mₑ": 0.84, "hole_masses_by_direction_mₑ": {"in the ab plane": 2.1, "along c": 0.38}, "hole_density_of_states_mass_mₑ": 3.9, "effective_density_of_valence_states_at_300_K_per_cm3": 2e+20, "valence_top_at": "near k = (0.34, −0.27, 0.46)", "distance_to_the_next_valence_band_eV": 0.37}, "ground_state": {"method": "r²SCAN", "program": "dft", "energy_above_hull_meV_per_atom": 16, "magnetic_order": "none"}, "notes_on_the_results": {"notes": ["Two bands meet at the conduction bottom, to within 5 meV.", "The gap of these bands, 0.28 eV, is well under HSE06's with spin–orbit coupling, 0.64, so their edges may be other states than the real ones, or have other shapes.", "The remaining notes are on the crystal's structure and ground state.", "In r²SCAN, a gap as narrow as this crystal's is often half the real one, or less."], "on_the_method": {"known_error": "These bands' gap is far from HSE06's, which our tests don't cover, and a light band's mass can then be off by a factor of two or more."}}, "run_times": {"this_property": ["r²SCAN single point with band energies, 6 runs (15 atoms, 100 k-points): from 6 s (bands at 46 k-points) to 22 s (bands at 320 k-points) on 16 vCPUs (AMD EPYC), summing to 1.8 min.", "r²SCAN single point with band energies (15 atoms, 100 k-points, bands at 1 k-point): 9 s on 4 vCPUs (AMD EPYC).", "BoltzTraP2, band interpolation and Boltzmann transport (15 atoms, 4 bands, 812 irreducible k-points): 31 s on 4 vCPUs (AMD EPYC).", "Together these used 32 vCPU-minutes."]}}